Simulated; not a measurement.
{"formula": "RhSb2", "space_group": "Pnnm", "property": "plasma frequency and Fermi velocity", "method": {"name": "r²SCAN", "program": "The DFT code and BoltzTraP2 26.3.1", "known_error": "In our tests on 28 metals, its plasma frequencies missed the measured ones by 13% in the median and were mostly too high, most of all in the magnets Fe and FeSn, at 1.7 and 2.6 times the measured."}, "notes": ["BoltzTraP2 interpolated the bands from 252 irreducible k-points. The sums over the Fermi surface are at 300 K, without spin–orbit coupling. The plasma frequency is Drude's, unscreened. All electrons are taken to have one mean free path λ, which isn't calculated. Correlations that make electrons heavier are left out.", "The remaining notes are on the crystal's structure and ground state.", "A measured crystal that otherwise matches it is reported with a distortion to a lower symmetry, which the calculated one lacks."], "structure": {"cell": {"a": 5.727, "b": 6.615, "c": 3.524}, "sites": [["Rh", "2a", 0, 0, 0], ["Sb", "4g", 0.1937, 0.3621, 0]], "relaxed_in": "r²SCAN", "starting_structure": "a calculated one from the Alexandria database"}, "values": {"plasma_frequency_eV": 3.35, "rms_fermi_velocity_1e5_m_per_s": 6.49, "resistivity_times_mean_free_path_1e-16_ohm_m2": 28.9, "lowest_plasma_frequency_eV": 2.4, "highest_plasma_frequency_eV": 4.67, "resistivity_times_mean_free_path_along_best_axis_1e-16_ohm_m2": 14.7, "resistivity_times_mean_free_path_along_worst_axis_1e-16_ohm_m2": 57.0}, "ground_state": {"method": "r²SCAN", "program": "dft", "energy_above_hull_meV_per_atom": 20, "magnetic_order": "none"}, "notes_on_the_results": {"notes": ["The plasma frequency is 4.67 eV along c, 2.48 along b and 2.40 along a, with a root mean square of 3.35. On their own k-mesh, these sums have 0.23 states per eV and atom at the Fermi level.", "The resistivity times λ is 14.7 × 10⁻¹⁶ Ω m² along c, 54.3 along b and 57.0 along a, with a harmonic mean of 28.9.", "The remaining notes are on the crystal's structure and ground state.", "The crystal lies 20 meV per atom above another structure of this formula, a measured one (COD 1540266) in space group P2_1/c."]}, "run_times": {"this_property": ["r²SCAN single point with band energies (6 atoms, 320 k-points, bands at 105 k-points): 13 s on 4 vCPUs (AMD EPYC).", "r²SCAN single point with band energies, 2 runs (6 atoms, 320 k-points): 7 s (bands at 252 k-points) and 8 s (bands at 320 k-points) on 16 vCPUs (AMD EPYC).", "BoltzTraP2, band interpolation and Boltzmann transport, 2 runs (6 atoms): 3 s (4 bands, 105 irreducible k-points) and 5 s (6 bands, 252 irreducible k-points) on 4 vCPUs (AMD EPYC).", "Together these used 5.4 vCPU-minutes."]}}